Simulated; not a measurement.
{"formula": "Ba3PoSe2", "space_group": "P-3m1", "property": "Bader charges", "method": {"name": "r²SCAN+rVV10, with Bader's analysis of the density", "program": "our DFT code", "known_error": "In our tests on over 100 crystals, our DFT code's and VASP's mean charges of an element differed by 0.01 e in the median, and by about 0.3 e at most, in perchlorates, where our DFT code's match a calculation with all the electrons."}, "notes": ["A Bader charge is not an oxidation state: in a salt it's usually smaller, and in an alloy it also counts how the atoms share the space.", "Our own script averages the atoms' charges, and gives any maximum of the density on a bond between two like atoms of a non-metal or metalloid to those atoms.", "The values leave out spin–orbit coupling.", "The remaining notes are on the crystal's structure and ground state.", "Nearly all the compounds of Po from which the hull is built are copies of like elements' compounds, so a missing competing phase is likelier than usual.", "Without spin–orbit coupling, the gap in r²SCAN+rVV10 of a compound of Pb, Bi or Po can be far wider than the real one, as it is in PbTe and Bi₂Te₃.", "With spin–orbit coupling a gap in r²SCAN+rVV10 is usually too narrow, so it needn't be nearer the real one than the gap without."], "values": {"mean_charges_e": {"Ba": 1.42, "Po": -1.35, "Se": -1.45}, "mean_basin_volumes_Å3": {"Ba": 29.2, "Po": 56.6, "Se": 44.9}}, "structure": {"cell": {"a": 4.789, "c": 11.789}, "sites": [["Ba", "1a", 0, 0, 0], ["Ba", "2d", "1/3", "2/3", 0.3155], ["Po", "1b", 0, 0, 0.5], ["Se", "2d", "1/3", "2/3", 0.842]], "relaxed_in": "r²SCAN+rVV10", "starting_structure": "a guess, made by putting other elements into another crystal's structure, with its cell estimated from like compounds, by learned potentials and a fit to DFT's volumes"}, "ground_state": {"method": "r²SCAN+rVV10", "program": "our DFT code", "energy_above_hull_meV_per_atom": 18, "magnetic_order": "none"}, "run_times": {"this_property": ["Our DFT code, r²SCAN+rVV10 single point with Bader charges (6 atoms, 243 k-points): 26 s on 4 vCPUs (Intel Xeon)."]}}